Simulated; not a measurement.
{"formula": "ScHfTaO6", "space_group": "P4_2nm", "property": "electric field gradients and quadrupole couplings", "method": {"name": "r²SCAN", "program": "dft", "known_error": "In our tests on 74 crystals, 83 quadrupole couplings of various elements lay typically 10% from the measured ones, and within 25% four times in five, though small ones can be far off."}, "notes": ["The gradients are for atoms at rest. Vzz is the tensor's principal value of largest size. A coupling is the size of eQVzz/h, for the isotope's tabulated quadrupole moment Q (Stone, IAEA, INDC(NDS)-0833, 2021). A site's number counts its element's sites in the structure's order.", "Spin–orbit coupling is left out, which can move the gradients at and beside Hf and Ta. In our tests it moved some heavy elements' by next to nothing, and Bi's in Bi₂Se₃ by over half.", "The remaining notes are on the crystal's structure and ground state.", "In a wide-gap oxide of Ti, V, Nb, Ta, Mo or W, the gap in r²SCAN is typically 0 to 15% below the measured edge of absorption, by our tests."], "caution": "Some of these results are doubtful; see the notes after them.", "values": {"sites": {"Sc": {"Vzz_1e21_V_per_m2": 2.21, "asymmetry": 0.15, "Vzz_axis": "at right angles to c", "isotope": "45Sc", "quadrupole_coupling_size_MHz": 11.8, "highest_NQR_line_MHz": 2.52}, "Hf": {"Vzz_1e21_V_per_m2": 14.5, "asymmetry": 0.66, "isotope": "177Hf", "quadrupole_coupling_size_MHz": 1179, "highest_NQR_line_MHz": 241}, "Ta": {"Vzz_1e21_V_per_m2": -15.3, "asymmetry": 0.7, "isotope": "181Ta", "quadrupole_coupling_size_MHz": 1173, "highest_NQR_line_MHz": 238}, "O1": {"Vzz_1e21_V_per_m2": -1.54, "asymmetry": 0.26, "isotope": "17O", "quadrupole_coupling_size_MHz": 0.953, "highest_NQR_line_MHz": 0.282}, "O2": {"Vzz_1e21_V_per_m2": -1.92, "asymmetry": 0.22, "isotope": "17O", "quadrupole_coupling_size_MHz": 1.19, "highest_NQR_line_MHz": 0.353}, "O3": {"Vzz_1e21_V_per_m2": -2.37, "asymmetry": 0.88, "isotope": "17O", "quadrupole_coupling_size_MHz": 1.47, "highest_NQR_line_MHz": 0.396}}}, "structure": {"cell": {"a": 4.789, "c": 9.481}, "sites": [["Sc", "2a", 0, 0, 0], ["Hf", "2a", 0, 0, 0.3329], ["Ta", "2a", 0, 0, 0.6671], ["O", "4c", 0.1904, 0.1904, 0.5073], ["O", "4c", 0.1931, 0.1931, 0.8248], ["O", "4c", 0.2046, 0.2046, 0.1698]], "relaxed_in": "r²SCAN", "starting_structure": "a calculated one from the Alexandria database"}, "ground_state": {"method": "r²SCAN", "program": "dft", "energy_above_hull_meV_per_atom": 29, "magnetic_order": "none"}, "notes_on_the_results": {"notes": ["Among the atoms of Sc, Vzz lies along 2 different directions.", "Where the asymmetry is near 1, Vzz's sign and axis say little."]}, "run_times": {"this_property": ["r²SCAN single point with electric field gradients (18 atoms, 192 k-points): 17 s on 4 vCPUs (AMD EPYC)."]}}